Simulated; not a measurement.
{"formula": "ZnGa2Se4", "space_group": "I-4", "property": "an insulator's optical gap, which is its quasiparticle gap less the exciton's binding", "method": {"name": "G₀W₀ with the Wannier–Mott model, starting from the crystal as relaxed in r²SCAN", "program": "dft", "as_run": ["Optical gap by G₀W₀, with the Wannier–Mott model in place of the Bethe–Salpeter equation, in the DFT code, from r²SCAN's states on its structure from r²SCAN. Spin–orbit coupling, phonons and the ions' screening are left out."], "by_quantity": ["optical gap: G₀W₀ and the Wannier–Mott model, for the lowest exciton, which may be dark or indirect; with the binding by the Wannier–Mott model"], "in_general": "The lowest singlet exciton's binding energy is taken off G₀W₀'s gap from r²SCAN, which copper can make 1 eV too low. Spin–orbit coupling, phonons and the ions' screening are left out. The result missed 45 measured optical gaps above 3 eV by 0.4 eV on average, against HSE06's 0.8. It was 0.3 eV too high in d⁰ and f⁰ oxides under 5 eV, probably partly because our basis is incomplete, and averaged 0.3 too low above 5 eV. The DFT code calculates the quasiparticle levels and solves the equation. Our own scripts extrapolate both in k-points and basis, subtract the binding from the gap, and use the Wannier–Mott formula for an exciton that is too wide.", "caveats": ["No parameter was fitted to measurement, but r²SCAN is G₀W₀'s usual start here because it came nearest to measured gaps in tests, which may have included this crystal."]}, "notes": ["Optical gap by G₀W₀, with the Wannier–Mott model in place of the Bethe–Salpeter equation, in the DFT code, from r²SCAN's states on its structure from r²SCAN. Spin–orbit coupling, phonons and the ions' screening are left out."], "values": {"optical_gap_by_G₀W₀_and_the_Wannier–Mott_model_in_eV": "2.86 (with the binding by the Wannier–Mott model)", "energy_of_the_lowest_direct_exciton_by_G₀W₀_and_the_Wannier–Mott_model_in_eV": 2.86, "excess_of_the_least_direct_gap_over_the_band_gap_by_G₀W₀_before_the_exciton_in_eV": 0, "binding_energy_of_the_exciton_that_the_optical_gap_counts_in_eV": "0.04 (by the Wannier–Mott model)", "band_gap_by_G₀W₀_before_the_exciton_in_eV": 2.9, "is_found_to_have_a_dark_or_weak_lowest_exciton_with_no_bright_line_within_0.4_eV_(counted_as_no_if_its_brightness_isn't_calculated)": false}, "structure": {"cell": {"a": 5.569, "c": 10.929}, "sites": [["Zn", "2a", 0, 0, 0], ["Ga", "2b", 0, 0, 0.5], ["Ga", "2c", 0, 0.5, 0.25], ["Se", "8g", 0.2362, 0.257, 0.6322]], "relaxed_in": "r²SCAN", "starting_structure": "a calculated one from the Materials Project"}, "notes_on_the_results": {"notes": ["Band gap by G₀W₀: 2.90 eV, direct, at Γ.", "The bands' curvature at r²SCAN's least direct gap suggests an exciton with a radius of 30 Å, too wide for the equation's k-meshes, so the equation wasn't tried. The Wannier–Mott model stands in, with r²SCAN's masses and an electronic permittivity of 6.75 by perturbation theory. It gives a binding energy of 0.04 eV. The exciton's brightness isn't calculated.", "Optical gap: 2.86 eV, with a numerical error of about 0.08 eV."], "on_the_method": {"caveats": ["The bands' curvature at r²SCAN's least direct gap suggests an exciton with a radius of 30 Å, too wide for the equation's k-meshes, so the equation wasn't tried. The Wannier–Mott model stands in, with r²SCAN's masses and an electronic permittivity of 6.75 by perturbation theory. It gives a binding energy of 0.04 eV."], "uncertainty_of_the_calculation": {"optical gap": "0.08 eV"}}}, "run_times": {"this_calculation": ["G₀W₀@r²SCAN quasiparticle energies with their ground state, 5 runs (7 atoms): from 5 s (4 k-points, 436 bands, 100 eV screening cutoff) to 21 s (32 k-points, 436 bands, 100 eV screening cutoff) on 4 vCPUs, summing to 72 s.", "G₀W₀@r²SCAN quasiparticle energies with their ground state (7 atoms, 4 k-points, 1,676 bands, 260 eV screening cutoff): 13 s on 16 vCPUs (AMD EPYC).", "r²SCAN single point with band energies, 2 runs (7 atoms): 4 s (4×4×4 k-mesh, bands at 4 k-points) and 12 s (245 k-points, bands at 53 k-points) on 4 vCPUs (AMD EPYC).", "r²SCAN DFPT permittivity and Born charges with their ground state (7 atoms, 128 k-points, 128-point k-mesh for the field's response in a reduced basis, 960-point k-mesh for the sum of the electric susceptibility): 2.3 min on 16 vCPUs (Intel Xeon).", "Together these used 46 vCPU-minutes."]}}